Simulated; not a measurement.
{"material": "amorphous Sc₁O₁.₀₉N₀.₂₇ on GaAs", "family": "amorphous insulators on silicon, germanium and other cubic channels", "design": {"channel": "GaAs", "host": "Sc", "guest": null, "share": 0.1, "nitrogen": 0.2}, "what": "one periodic stack of amorphous Sc₁O₁.₀₉N₀.₂₇ and GaAs(001), with two interfaces", "formula": "Ga48Sc58As40N18O72", "method": "A stack is periodic, with two abrupt interfaces on GaAs(001), and has no native oxide, interlayer, hydrogen or fixed charge. Both of the channel's faces end in Ga. The insulator has just enough extra anions to take the electrons of the faces' cut bonds. The insulator was melted and quenched between the faces by the learned potential PET-MAD, with every mass set to 25 u, under restraints that keep the channel whole, its back bonds free of anions, the anions apart and the film unpolarised. Then r²SCAN relaxed it for up to about eight steps at one k-point, with the channel's inner planes held, and lined up the two sides by the potentials at their atoms. The insulator's edges are medians over 6 cells of the glass alone, which PET-MAD quenched and r²SCAN relaxed. They are from PBE0 with 1/ε∞ of exact exchange, in one snapshot of PET-MAD's zero-point and 300 K vibrations. The channel's edges are HSE06's at r²SCAN's lattice, with the valence edge raised as spin–orbit coupling raises r²SCAN's. The code is our DFT code, but for the channel's lattice and spin–orbit shift and the glass's ε∞, which are VASP's.", "check_against_measurements": {"summary": "This method failed its check, against internal photoemission from one group on 12 channels and photoemission from seven groups on silicon. Between channels, a change in the insulator's conduction edge over the channel's valence edge was 0.68 eV off (root mean square), where 0.5 was allowed and predicting no change gives 0.70. A change of insulator was 0.69 eV off for electrons, against 0.64, and 0.87 for holes, against 0.92. Without silica, both were about twice as far off as predicting no change. Against internal photoemission, the conduction edges of insulators other than silica lay 0.5 eV too low on silicon, on average, and 0.5 eV too high on germanium. Barriers for holes were 0.7 eV too high on average, and Al₂O₃'s and HfO₂'s on silicon 0.9 to 2.3 eV too high. Nine of the alloy channels weren't compared, SiGe among them. The channel's gap, which the barrier for electrons subtracts, is unchecked, as are the density, the permittivity and the bonds.", "properties": {}}, "caveats": ["The potential feels no long-range field, and it sets where the ions near the interface end up, and so the interface's dipole. Melting eight pairs again in r²SCAN moved their mean barriers by up to 0.7 eV, and the standard errors leave that out.", "A stack has a gap if r²SCAN gives it over 0.3 eV at its one k-point. The others are averaged in, and the mean is unsound if they are the majority.", "By our own rule, a cell is partly crystallised if its cations' strongest Bragg peak is over half a perfect crystal's. Glassy ones have 0.15 to 0.4 of it, and some lie between.", "The hybrid's gaps of these glasses can miss those of real films by about 2 eV either way. Silica's is 9.9 eV against a measured 8.9 (Afanas'ev and Stesmans, 2000)."], "this_stack": {"electron_barrier_ev": 1.59, "hole_barrier_ev": 1.435, "r2scan_gap_at_one_k_point_ev": 1.553}, "mean_of_all_stacks": {"electron_barrier_ev": 1.56, "hole_barrier_ev": 1.468, "percent_with_a_gap": 100.0}, "partly_crystallised": false, "strongest_bragg_peak_of_the_cations": 0.372, "mean_atom_of_the_channel_faces": {"bonds_to_insulator_anions": 1.75, "bonds_to_insulator_cations": 0.125, "bonds_along_the_face": 0.0, "share_with_under_four_bonds": 0.312}, "largest_force_left_ev_angstrom": 0.048, "quench_ps": 13.8, "structure_from_learned_potential": {"lattice_angstrom": [[11.336, 0.0, 0.0], [0.0, 11.336, 0.0], [0.0, 0.0, 31.507]], "sites_fractional": [["Ga", 0.0196, 0.9852, 0.4458], ["Ga", 0.191, 0.2272, 0.4595], ["Ga", 0.0203, 0.5008, 0.4498], ["Ga", 0.2246, 0.7169, 0.4479], ["Ga", 0.5284, 0.0237, 0.4583], ["Ga", 0.809, 0.3269, 0.4492], ["Ga", 0.5266, 0.5372, 0.4571], ["Ga", 0.7267, 0.72, 0.4369], ["As", 0.1259, 0.3664, 0.4036], ["As", 0.3657, 0.1244, 0.4162], ["As", 0.1333, 0.8642, 0.4002], ["As", 0.3846, 0.6274, 0.4068], ["As", 0.6288, 0.3824, 0.41], ["As", 0.8756, 0.128, 0.4119], ["As", 0.6257, 0.8866, 0.4067], ["As", 0.89, 0.6264, 0.4029], ["Ga", 0.9978, 0.2458, 0.3601], ["Ga", 0.2574, 0.0056, 0.3613], ["Ga", 0.9999, 0.7511, 0.3565], ["Ga", 0.2561, 0.4991, 0.3612], ["Ga", 0.4991, 0.2481, 0.365], ["Ga", 0.7528, 0.006, 0.3611], ["Ga", 0.5005, 0.7554, 0.3603], ["Ga", 0.7523, 0.5019, 0.3605], ["As", 0.125, 0.125, 0.3148], ["As", 0.375, 0.375, 0.3148], ["As", 0.125, 0.625, 0.3148], ["As", 0.375, 0.875, 0.3148], ["As", 0.625, 0.125, 0.3148], ["As", 0.875, 0.375, 0.3148], ["As", 0.625, 0.625, 0.3148], ["As", 0.875, 0.875, 0.3148], ["Ga", 0.0, 0.0, 0.2699], ["Ga", 0.25, 0.25, 0.2699], ["Ga", 0.0, 0.5, 0.2699], ["Ga", 0.25, 0.75, 0.2699], ["Ga", 0.5, 0.0, 0.2699], ["Ga", 0.75, 0.25, 0.2699], ["Ga", 0.5, 0.5, 0.2699], ["Ga", 0.75, 0.75, 0.2699], ["As", 0.125, 0.375, 0.2249], ["As", 0.375, 0.125, 0.2249], ["As", 0.125, 0.875, 0.2249], ["As", 0.375, 0.625, 0.2249], ["As", 0.625, 0.375, 0.2249], ["As", 0.875, 0.125, 0.2249], ["As", 0.625, 0.875, 0.2249], ["As", 0.875, 0.625, 0.2249], ["Ga", 0.0, 0.25, 0.1799], ["Ga", 0.25, 0.0, 0.1799], ["Ga", 0.0, 0.75, 0.1799], ["Ga", 0.25, 0.5, 0.1799], ["Ga", 0.5, 0.25, 0.1799], ["Ga", 0.75, 0.0, 0.1799], ["Ga", 0.5, 0.75, 0.1799], ["Ga", 0.75, 0.5, 0.1799], ["As", 0.125, 0.125, 0.1349], ["As", 0.375, 0.375, 0.1349], ["As", 0.125, 0.625, 0.1349], ["As", 0.375, 0.875, 0.1349], ["As", 0.625, 0.125, 0.1349], ["As", 0.875, 0.375, 0.1349], ["As", 0.625, 0.625, 0.1349], ["As", 0.875, 0.875, 0.1349], ["Ga", 0.0009, 0.9928, 0.0893], ["Ga", 0.2561, 0.2489, 0.0905], ["Ga", 0.9971, 0.5032, 0.0892], ["Ga", 0.2399, 0.7572, 0.0902], ["Ga", 0.501, 0.9992, 0.0898], ["Ga", 0.745, 0.2562, 0.0894], ["Ga", 0.4991, 0.5006, 0.0894], ["Ga", 0.7534, 0.7467, 0.0888], ["As", 0.132, 0.3737, 0.0448], ["As", 0.3844, 0.1293, 0.0457], ["As", 0.1185, 0.872, 0.0392], ["As", 0.3658, 0.6323, 0.0479], ["As", 0.6122, 0.3702, 0.0405], ["As", 0.8793, 0.1254, 0.0456], ["As", 0.6281, 0.8786, 0.041], ["As", 0.8899, 0.6411, 0.0426], ["Ga", 0.0492, 0.2041, 0.0088], ["Ga", 0.2484, 0.014, 0.0015], ["Ga", 0.0581, 0.7434, 0.9757], ["Ga", 0.2402, 0.5199, 0.9994], ["Ga", 0.5239, 0.2049, 0.9877], ["Ga", 0.7235, 0.0442, 0.0016], ["Ga", 0.459, 0.7851, 0.0049], ["Ga", 0.7782, 0.4817, 0.0164], ["O", 0.8492, 0.454, 0.8847], ["O", 0.8377, 0.2604, 0.6363], ["O", 0.0909, 0.1051, 0.4823], ["N", 0.1473, 0.1294, 0.9693], ["O", 0.2334, 0.8153, 0.497], ["O", 0.0052, 0.7668, 0.8403], ["O", 0.4785, 0.8107, 0.8067], ["O", 0.104, 0.5799, 0.9757], ["O", 0.3483, 0.048, 0.7993], ["O", 0.5922, 0.1551, 0.4814], ["O", 0.8473, 0.4249, 0.9684], ["Sc", 0.7447, 0.2348, 0.6859], ["Sc", 0.0014, 0.2037, 0.7632], ["O", 0.0473, 0.8488, 0.6944], ["N", 0.1481, 0.5894, 0.4765], ["Sc", 0.7442, 0.3282, 0.5857], ["O", 0.8403, 0.1483, 0.7328], ["Sc", 0.232, 0.3964, 0.7622], ["Sc", 0.4262, 0.6137, 0.8237], ["Sc", 0.0683, 0.6926, 0.5255], ["N", 0.6668, 0.1465, 0.9622], ["O", 0.4324, 0.9317, 0.8834], ["N", 0.9067, 0.4152, 0.4842], ["Sc", 0.7928, 0.0842, 0.8786], ["Sc", 0.9045, 0.9829, 0.709], ["Sc", 0.2748, 0.2769, 0.9471], ["O", 0.3912, 0.4728, 0.8677], ["Sc", 0.6295, 0.0157, 0.5562], ["Sc", 0.4839, 0.3886, 0.6901], ["Sc", 0.5817, 0.8292, 0.8599], ["O", 0.3168, 0.1629, 0.6285], ["O", 0.3237, 0.6744, 0.681], ["Sc", 0.8558, 0.861, 0.5598], ["Sc", 0.7497, 0.5571, 0.527], ["O", 0.6145, 0.4443, 0.9066], ["O", 0.8268, 0.8181, 0.7117], ["O", 0.3948, 0.8109, 0.5903], ["Sc", 0.2181, 0.4233, 0.8561], ["O", 0.287, 0.3052, 0.8099], ["O", 0.8894, 0.6876, 0.5423], ["Sc", 0.5414, 0.3439, 0.8535], ["Sc", 0.2502, 0.7194, 0.6215], ["O", 0.191, 0.3172, 0.5102], ["O", 0.5609, 0.2155, 0.6797], ["N", 0.6198, 0.696, 0.65], ["O", 0.6687, 0.9665, 0.889], ["N", 0.2632, 0.8436, 0.7621], ["Sc", 0.9536, 0.328, 0.8454], ["N", 0.95, 0.711, 0.9296], ["Sc", 0.9659, 0.5317, 0.9311], ["O", 0.0077, 0.0586, 0.6608], ["Sc", 0.9534, 0.6144, 0.6059], ["N", 0.4097, 0.3067, 0.5639], ["O", 0.516, 0.0336, 0.6218], ["Sc", 0.1826, 0.9489, 0.7193], ["Sc", 0.7252, 0.1465, 0.7833], ["Sc", 0.2561, 0.2125, 0.5677], ["Sc", 0.8786, 0.8163, 0.8848], ["N", 0.1105, 0.3033, 0.5976], ["Sc", 0.4982, 0.2219, 0.6145], ["Sc", 0.248, 0.1561, 0.8416], ["O", 0.2916, 0.732, 0.8646], ["O", 0.3676, 0.9105, 0.9803], ["Sc", 0.9997, 0.3835, 0.546], ["O", 0.5363, 0.662, 0.8766], ["Sc", 0.1274, 0.9452, 0.5358], ["Sc", 0.5649, 0.0342, 0.6858], ["O", 0.1757, 0.9888, 0.8579], ["O", 0.8273, 0.547, 0.8041], ["Sc", 0.3486, 0.8215, 0.9242], ["Sc", 0.9524, 0.7021, 0.7003], ["Sc", 0.9815, 0.1806, 0.6136], ["O", 0.7378, 0.3922, 0.7132], ["Sc", 0.3049, 0.8867, 0.8296], ["O", 0.3215, 0.5496, 0.583], ["O", 0.4526, 0.7013, 0.9536], ["O", 0.6276, 0.1918, 0.5707], ["Sc", 0.5271, 0.0972, 0.8998], ["Sc", 0.4471, 0.1918, 0.7809], ["Sc", 0.4667, 0.5422, 0.9211], ["Sc", 0.0147, 0.9947, 0.8225], ["N", 0.6962, 0.8715, 0.5879], ["O", 0.1101, 0.6015, 0.6408], ["Sc", 0.1222, 0.7144, 0.8857], ["Sc", 0.6941, 0.5289, 0.6656], ["O", 0.7355, 0.0143, 0.6751], ["Sc", 0.9176, 0.098, 0.5185], ["Sc", 0.4939, 0.6966, 0.6946], ["O", 0.8935, 0.2357, 0.5549], ["Sc", 0.2635, 0.4812, 0.5204], ["N", 0.662, 0.6179, 0.4737], ["O", 0.6565, 0.4006, 0.5338], ["O", 0.3211, 0.3869, 0.6623], ["N", 0.0463, 0.1695, 0.8264], ["Sc", 0.2288, 0.6781, 0.7394], ["Sc", 0.367, 0.8793, 0.5319], ["Sc", 0.4961, 0.476, 0.5765], ["O", 0.5678, 0.0688, 0.7562], ["Sc", 0.7567, 0.33, 0.9223], ["O", 0.9054, 0.2247, 0.9025], ["Sc", 0.5677, 0.7505, 0.5923], ["O", 0.8609, 0.4713, 0.5775], ["Sc", 0.0596, 0.1296, 0.9051], ["O", 0.5178, 0.9388, 0.5102], ["O", 0.0358, 0.0216, 0.7556], ["Sc", 0.7195, 0.4252, 0.7754], ["N", 0.1171, 0.7981, 0.576], ["O", 0.5559, 0.5366, 0.712], ["N", 0.5949, 0.4034, 0.6277], ["O", 0.6052, 0.61, 0.5606], ["O", 0.0734, 0.4239, 0.8077], ["N", 0.2827, 0.0233, 0.5565], ["O", 0.8429, 0.2948, 0.7971], ["O", 0.5929, 0.5006, 0.8176], ["O", 0.4477, 0.1922, 0.8507], ["Sc", 0.2005, 0.4541, 0.6211], ["Sc", 0.2729, 0.2187, 0.6892], ["Sc", 0.994, 0.5922, 0.8064], ["O", 0.8626, 0.591, 0.6608], ["O", 0.092, 0.5348, 0.5575], ["O", 0.2266, 0.8891, 0.6501], ["O", 0.8207, 0.0379, 0.8178], ["N", 0.4277, 0.1988, 0.9404], ["O", 0.67, 0.2214, 0.8766], ["O", 0.0899, 0.5412, 0.8801], ["O", 0.9946, 0.0228, 0.5733], ["O", 0.5152, 0.8711, 0.7053], ["Sc", 0.7432, 0.8342, 0.6533], ["O", 0.6025, 0.2837, 0.7918], ["Sc", 0.0545, 0.9039, 0.6301], ["O", 0.9824, 0.9052, 0.4969], ["O", 0.3802, 0.3006, 0.7343], ["Sc", 0.5356, 0.2853, 0.5162], ["O", 0.9447, 0.9863, 0.8887], ["O", 0.1337, 0.2697, 0.7267], ["Sc", 0.7084, 0.5707, 0.8594], ["O", 0.1783, 0.8001, 0.9381], ["O", 0.33, 0.0555, 0.7093], ["O", 0.9059, 0.8019, 0.6235], ["O", 0.4345, 0.4653, 0.4993], ["Sc", 0.4329, 0.93, 0.7568], ["O", 0.7812, 0.0037, 0.5253], ["N", 0.2987, 0.5596, 0.7807], ["O", 0.3294, 0.4538, 0.9563], ["N", 0.1823, 0.2707, 0.8913], ["O", 0.0483, 0.635, 0.7486], ["Sc", 0.3439, 0.9886, 0.6191], ["O", 0.7425, 0.7429, 0.8577]]}, "structure_after_r2scan": {"lattice_angstrom": [[11.336, 0.0, 0.0], [0.0, 11.336, 0.0], [0.0, 0.0, 31.507]], "sites_fractional": [["Ga", 0.0146, 0.9839, 0.4448], ["Ga", 0.1855, 0.2243, 0.4592], ["Ga", 0.0159, 0.4982, 0.449], ["Ga", 0.2199, 0.7155, 0.4473], ["Ga", 0.5267, 0.0237, 0.4569], ["Ga", 0.8013, 0.3257, 0.4504], ["Ga", 0.5223, 0.5342, 0.457], ["Ga", 0.724, 0.7195, 0.4369], ["As", 0.1243, 0.3648, 0.4031], ["As", 0.3621, 0.1229, 0.4158], ["As", 0.1306, 0.8634, 0.3999], ["As", 0.3819, 0.6278, 0.4069], ["As", 0.6262, 0.3818, 0.4092], ["As", 0.8728, 0.1278, 0.4114], ["As", 0.6239, 0.8855, 0.406], ["As", 0.8879, 0.6264, 0.4028], ["Ga", 0.9964, 0.2444, 0.3601], ["Ga", 0.2559, 0.0042, 0.3614], ["Ga", 0.9987, 0.7502, 0.3564], ["Ga", 0.255, 0.4986, 0.3615], ["Ga", 0.4971, 0.2464, 0.3653], ["Ga", 0.7525, 0.0052, 0.3611], ["Ga", 0.4995, 0.754, 0.3604], ["Ga", 0.7506, 0.5008, 0.3605], ["As", 0.125, 0.125, 0.3148], ["As", 0.375, 0.375, 0.3148], ["As", 0.125, 0.625, 0.3148], ["As", 0.375, 0.875, 0.3148], ["As", 0.625, 0.125, 0.3148], ["As", 0.875, 0.375, 0.3148], ["As", 0.625, 0.625, 0.3148], ["As", 0.875, 0.875, 0.3148], ["Ga", 0.0, 0.0, 0.2699], ["Ga", 0.25, 0.25, 0.2699], ["Ga", 0.0, 0.5, 0.2699], ["Ga", 0.25, 0.75, 0.2699], ["Ga", 0.5, 0.0, 0.2699], ["Ga", 0.75, 0.25, 0.2699], ["Ga", 0.5, 0.5, 0.2699], ["Ga", 0.75, 0.75, 0.2699], ["As", 0.125, 0.375, 0.2249], ["As", 0.375, 0.125, 0.2249], ["As", 0.125, 0.875, 0.2249], ["As", 0.375, 0.625, 0.2249], ["As", 0.625, 0.375, 0.2249], ["As", 0.875, 0.125, 0.2249], ["As", 0.625, 0.875, 0.2249], ["As", 0.875, 0.625, 0.2249], ["Ga", 0.0, 0.25, 0.1799], ["Ga", 0.25, 0.0, 0.1799], ["Ga", 0.0, 0.75, 0.1799], ["Ga", 0.25, 0.5, 0.1799], ["Ga", 0.5, 0.25, 0.1799], ["Ga", 0.75, 0.0, 0.1799], ["Ga", 0.5, 0.75, 0.1799], ["Ga", 0.75, 0.5, 0.1799], ["As", 0.125, 0.125, 0.1349], ["As", 0.375, 0.375, 0.1349], ["As", 0.125, 0.625, 0.1349], ["As", 0.375, 0.875, 0.1349], ["As", 0.625, 0.125, 0.1349], ["As", 0.875, 0.375, 0.1349], ["As", 0.625, 0.625, 0.1349], ["As", 0.875, 0.875, 0.1349], ["Ga", 0.0021, 0.9918, 0.0891], ["Ga", 0.2569, 0.248, 0.09], ["Ga", 0.9975, 0.503, 0.0889], ["Ga", 0.2418, 0.755, 0.0898], ["Ga", 0.5006, 0.9995, 0.0892], ["Ga", 0.7468, 0.2543, 0.0888], ["Ga", 0.5003, 0.4991, 0.0886], ["Ga", 0.7529, 0.7469, 0.0884], ["As", 0.1316, 0.3734, 0.0444], ["As", 0.3855, 0.1303, 0.0443], ["As", 0.119, 0.8698, 0.0391], ["As", 0.3654, 0.6284, 0.0467], ["As", 0.6139, 0.3676, 0.0391], ["As", 0.8795, 0.1231, 0.0448], ["As", 0.6258, 0.8767, 0.0404], ["As", 0.8909, 0.6419, 0.0421], ["Ga", 0.0502, 0.2032, 0.0082], ["Ga", 0.2487, 0.0113, 0.0015], ["Ga", 0.0546, 0.7395, 0.9753], ["Ga", 0.2387, 0.5171, 0.9975], ["Ga", 0.5258, 0.205, 0.9851], ["Ga", 0.7212, 0.042, 0.0014], ["Ga", 0.4562, 0.7829, 0.0037], ["Ga", 0.7811, 0.481, 0.0151], ["O", 0.8505, 0.4512, 0.8826], ["O", 0.8296, 0.252, 0.6346], ["O", 0.0872, 0.1018, 0.4811], ["N", 0.1479, 0.1271, 0.969], ["O", 0.2264, 0.8132, 0.4965], ["O", 0.9954, 0.7715, 0.8395], ["O", 0.4721, 0.809, 0.8052], ["O", 0.1019, 0.5771, 0.9742], ["O", 0.3397, 0.0463, 0.7977], ["O", 0.5912, 0.1591, 0.4758], ["O", 0.8492, 0.4253, 0.9669], ["Sc", 0.7373, 0.2317, 0.6847], ["Sc", 0.9931, 0.1939, 0.7603], ["O", 0.0389, 0.8398, 0.6924], ["N", 0.1456, 0.5853, 0.4749], ["Sc", 0.7397, 0.3223, 0.5836], ["O", 0.8291, 0.1402, 0.731], ["Sc", 0.2263, 0.3908, 0.7622], ["Sc", 0.4244, 0.6077, 0.8212], ["Sc", 0.0621, 0.6864, 0.5242], ["N", 0.6682, 0.1422, 0.9607], ["O", 0.4295, 0.9293, 0.8821], ["N", 0.9027, 0.4152, 0.4838], ["Sc", 0.7895, 0.0824, 0.8794], ["Sc", 0.894, 0.9742, 0.7069], ["Sc", 0.2736, 0.2738, 0.9458], ["O", 0.389, 0.4705, 0.8659], ["Sc", 0.6213, 0.0087, 0.5577], ["Sc", 0.4769, 0.3813, 0.6897], ["Sc", 0.5764, 0.8261, 0.8581], ["O", 0.3114, 0.158, 0.6271], ["O", 0.3153, 0.6703, 0.6791], ["Sc", 0.847, 0.8533, 0.5583], ["Sc", 0.7468, 0.551, 0.5256], ["O", 0.615, 0.4446, 0.9047], ["O", 0.819, 0.8091, 0.7109], ["O", 0.3871, 0.808, 0.588], ["Sc", 0.2146, 0.4218, 0.8565], ["O", 0.2856, 0.3038, 0.8103], ["O", 0.8837, 0.6818, 0.5401], ["Sc", 0.5398, 0.3395, 0.8523], ["Sc", 0.2421, 0.7159, 0.6197], ["O", 0.1846, 0.3149, 0.5094], ["O", 0.555, 0.2086, 0.6788], ["N", 0.6074, 0.6879, 0.6483], ["O", 0.6668, 0.9618, 0.8877], ["N", 0.256, 0.8397, 0.7607], ["Sc", 0.9529, 0.3188, 0.8431], ["N", 0.946, 0.7107, 0.9287], ["Sc", 0.9665, 0.5312, 0.9287], ["O", 0.0008, 0.0532, 0.6602], ["Sc", 0.9469, 0.6123, 0.6046], ["N", 0.4043, 0.3017, 0.5622], ["O", 0.5113, 0.0284, 0.6199], ["Sc", 0.1733, 0.9428, 0.7171], ["Sc", 0.7198, 0.1425, 0.7827], ["Sc", 0.2507, 0.2084, 0.5669], ["Sc", 0.8686, 0.8163, 0.8848], ["N", 0.1046, 0.2997, 0.5971], ["Sc", 0.4926, 0.2177, 0.6133], ["Sc", 0.2328, 0.1528, 0.8381], ["O", 0.2851, 0.7333, 0.8642], ["O", 0.3671, 0.9089, 0.9794], ["Sc", 0.9946, 0.3792, 0.5452], ["O", 0.5296, 0.6598, 0.8748], ["Sc", 0.1212, 0.9396, 0.5348], ["Sc", 0.5612, 0.0267, 0.6842], ["O", 0.1687, 0.9839, 0.8572], ["O", 0.8245, 0.5434, 0.8029], ["Sc", 0.345, 0.8189, 0.923], ["Sc", 0.9456, 0.6935, 0.7005], ["Sc", 0.9756, 0.175, 0.6125], ["O", 0.733, 0.3889, 0.7115], ["Sc", 0.3006, 0.8846, 0.8282], ["O", 0.3152, 0.546, 0.582], ["O", 0.4492, 0.6985, 0.9526], ["O", 0.6199, 0.1876, 0.5683], ["Sc", 0.5227, 0.0926, 0.8973], ["Sc", 0.4432, 0.1876, 0.7806], ["Sc", 0.465, 0.5404, 0.9189], ["Sc", 0.0057, 0.9867, 0.8213], ["N", 0.6862, 0.8592, 0.5863], ["O", 0.101, 0.597, 0.64], ["Sc", 0.116, 0.7228, 0.8845], ["Sc", 0.6853, 0.5229, 0.6634], ["O", 0.7297, 0.0013, 0.6724], ["Sc", 0.9109, 0.0911, 0.5179], ["Sc", 0.4848, 0.6904, 0.6941], ["O", 0.8891, 0.2313, 0.5535], ["Sc", 0.2572, 0.478, 0.5194], ["N", 0.6575, 0.616, 0.4725], ["O", 0.6585, 0.3923, 0.5298], ["O", 0.3161, 0.3799, 0.6606], ["N", 0.0448, 0.1636, 0.8232], ["Sc", 0.2216, 0.6732, 0.7379], ["Sc", 0.3623, 0.8785, 0.53], ["Sc", 0.4864, 0.4704, 0.5753], ["O", 0.5622, 0.0643, 0.7553], ["Sc", 0.7588, 0.3312, 0.9202], ["O", 0.9055, 0.221, 0.9014], ["Sc", 0.5575, 0.7399, 0.5903], ["O", 0.8555, 0.4669, 0.577], ["Sc", 0.0575, 0.122, 0.9058], ["O", 0.5125, 0.9427, 0.5091], ["O", 0.0247, 0.0125, 0.7543], ["Sc", 0.7172, 0.4215, 0.7738], ["N", 0.1072, 0.7909, 0.575], ["O", 0.5487, 0.5302, 0.7102], ["N", 0.5885, 0.3947, 0.626], ["O", 0.6009, 0.5992, 0.5594], ["O", 0.073, 0.4213, 0.8085], ["N", 0.2758, 0.0196, 0.5551], ["O", 0.8418, 0.2904, 0.7943], ["O", 0.5897, 0.4982, 0.8156], ["O", 0.4516, 0.1858, 0.8482], ["Sc", 0.1939, 0.4504, 0.6203], ["Sc", 0.2666, 0.2131, 0.6882], ["Sc", 0.9913, 0.589, 0.8077], ["O", 0.8515, 0.5922, 0.659], ["O", 0.0879, 0.5301, 0.5562], ["O", 0.2179, 0.8847, 0.6483], ["O", 0.8187, 0.0376, 0.8181], ["N", 0.4305, 0.2029, 0.9374], ["O", 0.6706, 0.2213, 0.8753], ["O", 0.0875, 0.5487, 0.8776], ["O", 0.9908, 0.0185, 0.5727], ["O", 0.5084, 0.8653, 0.704], ["Sc", 0.7356, 0.8211, 0.652], ["O", 0.6004, 0.2816, 0.7901], ["Sc", 0.0457, 0.8988, 0.6284], ["O", 0.9746, 0.9048, 0.4957], ["O", 0.3729, 0.2936, 0.7335], ["Sc", 0.5343, 0.2788, 0.5152], ["O", 0.9401, 0.9835, 0.8893], ["O", 0.1274, 0.2645, 0.7261], ["Sc", 0.706, 0.5667, 0.8575], ["O", 0.1747, 0.7989, 0.9387], ["O", 0.3214, 0.0478, 0.7071], ["O", 0.8968, 0.7988, 0.6209], ["O", 0.4296, 0.4644, 0.4991], ["Sc", 0.4254, 0.9267, 0.755], ["O", 0.7736, 0.9999, 0.5268], ["N", 0.2976, 0.5556, 0.7778], ["O", 0.325, 0.4507, 0.954], ["N", 0.1762, 0.2676, 0.8903], ["O", 0.044, 0.6301, 0.7492], ["Sc", 0.3378, 0.9838, 0.6181], ["O", 0.7368, 0.7385, 0.8569]]}, "definitions": "The barrier for holes is the channel's valence edge less the insulator's, and that for electrons is the insulator's conduction edge less the channel's. By our own rule, the glass's valence edge passes over one filled level for every 20 anions, which in oxides usually puts it 0.2 to 0.7 eV under the highest, and with nitrogen can put it further. Its conduction edge passes over up to as many empty levels that are spread over fewer than ten atoms.", "run_times": ["r²SCAN and HSE06 on the channel's crystal in our DFT code (8 atoms): 46 s on 16 vCPUs (Intel Xeon).", "melt, quench and vibrations of the glass with PET-MAD, 6 runs (111 atoms): 2,150 to 3,052 s each on 4 vCPUs (AMD EPYC).", "r²SCAN relaxation of the glass in our DFT code, 6 runs (111 atoms): 110 to 564 s each on 16 vCPUs (AMD EPYC).", "levels of the glass in our DFT code, once with HSE06 and twice with dielectric-dependent PBE0, 6 runs (111 atoms): 247 to 531 s each on 16 vCPUs (AMD EPYC).", "melt and quench of the insulator on the channel with PET-MAD, 10 runs (236 atoms): 673 to 1,455 s each on 16 vCPUs (AMD EPYC, Intel Xeon).", "r²SCAN relaxation of the stack in our DFT code, 10 runs (236 atoms): 193 to 364 s each on 16 vCPUs (AMD EPYC)."]}